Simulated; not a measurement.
{"formula": "Mg2Ga2S5", "space_group": "P-3m1", "property": "band gap", "method": {"name": "HSE06, without phonons or spin–orbit coupling, but for the values that name the coupling", "program": "dft", "known_error": "In our tests on 150 semiconductors to which it gave 1 to 4 eV, HSE06 missed the measured gap by 0.3 eV on average, and was up to about 1 eV too narrow in ionic ones."}, "values": {"band_gap_eV": 2.37, "gap_type": "direct", "valence_top_at": "Γ", "conduction_bottom_at": "Γ", "least_direct_gap_eV": 2.37, "band_gap_with_spin_orbit_eV": 2.34}, "structure": {"cell": {"a": 3.691, "c": 15.213}, "sites": [["Mg", "2d", "1/3", "2/3", 0.0993], ["Ga", "2d", "1/3", "2/3", 0.6693], ["S", "1a", 0, 0, 0], ["S", "2d", "1/3", "2/3", 0.3957], ["S", "2d", "1/3", "2/3", 0.8126]], "relaxed_in": "r²SCAN+rVV10", "starting_structure": "a calculated one from the Materials Project"}, "ground_state": {"method": "r²SCAN+rVV10", "program": "dft", "energy_above_hull_meV_per_atom": 8, "band_gap_eV": 1.81, "magnetic_order": "none"}, "notes_on_the_results": {"notes": ["The gap with spin–orbit coupling is HSE06's, less the 0.03 eV that the coupling takes from the gap in r²SCAN on this structure."]}, "run_times": {"this_property": ["HSE06 single point (9 atoms, 72 k-points): 9 s on 16 vCPUs (AMD EPYC).", "r²SCAN single point, 2 runs (9 atoms): 5 s (72 k-points) and 9 s (300 k-points) on 4 vCPUs (AMD EPYC).", "r²SCAN single point with band energies, 2 runs (9 atoms, 72 k-points): 6 s (bands at 4 k-points) and 10 s (bands at 73 k-points) on 4 vCPUs (AMD EPYC).", "r²SCAN+SOC single point with band energies (9 atoms, 72 k-points, with a search for the band edges over many further k-points): 5 s on 16 vCPUs (AMD EPYC).", "Together these used 5.7 vCPU-minutes.", "Of these, the runs added for a study of the band edges with spin–orbit coupling (methods run: r²SCAN, r²SCAN+SOC) used 3.3 vCPU-minutes.", "A calculation may also rest on runs that weren't added for it."]}}